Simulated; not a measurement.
{"formula": "Ag2HfF6", "space_group": "P-62m", "property": "dielectric response", "method": {"name": "r²SCAN perturbation theory, at 0 K", "program": "dft", "known_error": "In our tests against measurements, in r²SCAN, electronic permittivities under 5, in transition metals' compounds, were typically 10% off (4 crystals), and static ones under 20 were 4% off (85, mostly measured at room temperature)."}, "notes": ["The indices and the reflectance, at normal incidence, hold well below the gap and above the vibrations, and the polarisability is by Clausius and Mossotti's relation. A single permittivity is a mean over directions, and the single index and the reflectance follow from the mean electronic permittivity. The principal indices are listed lowest first, and the birefringence is their spread.", "Tensors have x along a and y in the plane of a and b, and a Born tensor is that of the atom at its site's listed position, with a row for each direction of the field. An element's sites are numbered in the structure's order.", "The listed frequencies are harmonic, at Γ and transverse, with each degenerate set given once. Stability away from Γ wasn't calculated.", "The static permittivity is for a cell that keeps its shape, so it leaves out any part from a piezoelectric strain.", "The values leave out spin–orbit coupling.", "The remaining notes are on the crystal's structure and ground state.", "r²SCAN puts Cu's and Ag's filled d levels too high, so such a compound's gap is typically 1 to 2 eV too narrow, and can close.", "With spin–orbit coupling a gap in r²SCAN is usually too narrow, so it needn't be nearer the real one than the gap without."], "caution": "The crystal's structure or ground state is in some doubt; see the notes after the results.", "structure": {"cell": {"a": 6.143, "c": 3.411}, "sites": [["Ag", "2c", "1/3", "2/3", 0], ["Hf", "1b", 0, 0, 0.5], ["F", "3f", 0.2279, 0, 0], ["F", "3g", 0.664, 0, 0.5]], "relaxed_in": "r²SCAN", "starting_structure": "a calculated one, made by putting other elements into a structure from the Materials Project or the Crystallography Open Database and relaxing it with the learned potential PET-OMat"}, "values": {"static_permittivity": 9.4, "electronic_permittivity": 2.99, "ionic_permittivity": 6.41, "refractive_index": 1.73, "principal_refractive_indices": [1.727, 1.727, 1.737], "birefringence": 0.011, "reflectance_below_the_gap": 0.072, "electronic_polarisability_Å3_per_formula_unit": 10.6, "static_permittivity_tensor": [[7.41, 0, 0], [0, 7.41, 0], [0, 0, 13.4]], "electronic_permittivity_tensor": [[2.98, 0, 0], [0, 2.98, 0], [0, 0, 3.02]], "born_charges_e": [{"site": "Ag", "mean": 1.45, "tensor": [[1.57, 0.02, 0], [-0.02, 1.57, 0], [0, 0, 1.22]]}, {"site": "Hf", "mean": 4.64, "tensor": [[4.36, 0, 0], [0, 4.36, 0], [0, 0, 5.18]]}, {"site": "F1", "mean": -1.27, "tensor": [[-1.39, 0, 0], [0, -0.88, 0], [0, 0, -1.53]]}, {"site": "F2", "mean": -1.25, "tensor": [[-1.8, 0, 0], [0, -0.94, 0], [0, 0, -1.01]]}], "infrared_active_frequencies_cm-1": [62, 108, 135, 196, 220, 296, 357, 385, 424], "permittivity_that_each_adds": [1.01, 0.01, 1.21, 2.39, 0.04, 1.13, 0.4, 0.05, 0.16], "other_optical_frequencies_cm-1": [45, 114, 228, 350, 367, 392, 510], "highest_polar_longitudinal_frequency_cm-1": 475}, "ground_state": {"method": "r²SCAN", "program": "dft", "energy_above_hull_meV_per_atom": 15, "magnetic_order": "none"}, "notes_on_the_results": {"notes": ["Of the 6.41 that the ions add to the mean permittivity, 2.39 comes from the vibration at 196 cm⁻¹ (kinetic energy 66% F and 33% Hf), 1.21 from that at 135 cm⁻¹ (57% Ag, 27% Hf and 16% F) and 1.13 from that at 296 cm⁻¹ (75% F and 25% Hf). The lowest vibration that adds 0.1 or more is at 62 cm⁻¹ (57% Ag, 31% Hf and 12% F), and adds 1.01. The polar vibrations' mean frequency, weighted by what each adds and taken over inverse squares, is 125 cm⁻¹.", "The lowest optical vibration's kinetic energy is 100% Ag, and the highest one's 100% F.", "The remaining notes are on the crystal's structure and ground state.", "The crystal lies 15 meV per atom above another structure of this formula, one built by analogy with a form of K₂HfF₆, in space group C2/c."]}, "run_times": {"this_property": ["r²SCAN DFPT Γ-point phonons, permittivity and Born charges with their ground state (9 atoms, 112 k-points, further k-points of its own for the field's response): 44 s on 4 vCPUs (AMD EPYC)."]}}